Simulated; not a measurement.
{"material": "MoSSe on WTe₂", "family": "stacked monolayers of transition-metal dichalcogenides", "design": {"first": "WTe2", "second": "MoSSe"}, "what": "The band offsets of one monolayer on another. The barrier for an electron is the second sheet's conduction edge less the first's, and for a hole the first's valence edge less the second's. Where a sheet's two faces are of different elements, the one named last faces the other sheet. A polar sheet's free structure may be given either way up. No sheet's stability was tested. Structures are Cartesian, in Å.", "method": "Each free sheet is relaxed in r²SCAN+rVV10 within its structure type, after a rough relaxation in PBEsol. Its band edges against the vacuum are HSE06's, with r²SCAN's shift by spin–orbit coupling. A slightly strained common cell, relaxed in r²SCAN+rVV10, adds the dipole that joining makes. It stands for a twisted or incommensurate stack, on which the spacing and binding depend. The sheets' mixing of states and screening of each other are left out, as are excitons, and an alloy is one ordered cell. All is in VASP, without spin polarisation.", "check_against_measurements": {"summary": "Five measured barriers for electrons, all between dichalcogenides of Mo, W or Pt, were missed by 0.07 eV on average, and the difference between two that share a sheet by 0.13 eV, against 0.29 for predicting no change. Three are differences of excitons' energies that neglect their binding, so are probably too small (Baranowski 2017, Catanzaro 2023, Zhao 2024), one is converted from a valence offset (Li 2021, with Goryca 2019's gaps), and the only one from tunnelling spectra was missed by 0.26 eV (Zhang 2025). No polar sheet, no sheet of Zr, Hf or Pd, and no gap or binding energy was checked.", "properties": {"barrier for electrons": {"bar": "missed, with only five measured junctions and four independent changes, where it asks for six of each (their error in a change was 0.13 eV, against 0.29 for predicting none)", "least_change_taken_as_resolved": "0.3 eV"}}, "failed": {"barrier for holes": "an error in a change of 1.12 eV, against a bar of 0.35 and 1.07 for predicting no change, mostly through three doubtful measurements among nine"}}, "warnings": ["This is the prismatic form of WTe₂. The monolayer that is grown has the distorted 1T′ structure instead, with a far smaller gap (Tang et al., arXiv:1703.03151)."], "caution": "Some of these results are doubtful; see the notes after them.", "first": {"name": "WTe2", "formula": "WTe2", "structure_type": "trigonal prisms, like MoS₂", "edges_against_the_facing_vacuum_eV": {"r2SCAN": {"valence": -4.834, "conduction": -3.668}, "HSE06": {"valence": -4.999, "conduction": -3.532}, "HSE06_with_spin_orbit_shift": {"valence": -4.718, "conduction": -3.578}}, "edges_in_this_cell's_zone": ["K", "K"], "gap_eV": 1.139, "least_direct_gap_eV": 1.139, "vacuum_rise_from_far_to_facing_side_eV": -0.0, "before_relaxing": {"symbols": ["Te", "W", "Te"], "cell": [[3.6025, 0.0, 0.0], [-1.80125, 3.119857, 0.0], [0.0, 0.0, 17.598054]], "positions": [[-0.0, 2.079904, 7.0], [0.0, 0.0, 8.799027], [-0.0, 2.079904, 10.598054]]}, "relaxed": {"symbols": ["Te", "W", "Te"], "cell": [[3.541878, 0.0, 0.0], [-1.770939, 3.067357, 0.0], [0.0, 0.0, 17.598324]], "positions": [[-0.0, 2.044904, 7.0], [-0.0, 0.0, 8.799162], [-0.0, 2.044904, 10.598324]]}}, "second": {"name": "MoSSe", "formula": "MoSeS", "structure_type": "trigonal prisms, like MoS₂", "edges_against_the_facing_vacuum_eV": {"r2SCAN": {"valence": -5.475, "conduction": -3.816}, "HSE06": {"valence": -5.696, "conduction": -3.662}, "HSE06_with_spin_orbit_shift": {"valence": -5.606, "conduction": -3.668}}, "edges_in_this_cell's_zone": ["K", "K"], "gap_eV": 1.938, "least_direct_gap_eV": 1.938, "vacuum_rise_from_far_to_facing_side_eV": -0.748, "before_relaxing": {"symbols": ["S", "Mo", "Se"], "cell": [[3.1571, 0.0, 0.0], [-1.57855, 2.734129, 0.0], [0.0, 0.0, 17.374148]], "positions": [[-0.0, 1.822753, 7.0], [0.0, 0.0, 8.576602], [-0.0, 1.822753, 10.374148]]}, "relaxed": {"symbols": ["S", "Mo", "Se"], "cell": [[3.239897, 0.0, 0.0], [-1.619949, 2.805833, 0.0], [0.0, 0.0, 17.215508]], "positions": [[-0.0, 1.870555, 7.0], [-0.0, 0.0, 8.522285], [-0.0, 1.870555, 10.215508]]}}, "alignment": "type II, with electrons in MoSSe and holes in WTe₂, 1.09 eV apart", "barriers_from_first_into_second_eV": {"electron": -0.053, "hole": 0.852}, "stack": {"principal_strains": [[0.0188, 0.0188], [-0.0178, -0.0178]], "spacing_A": 3.738, "rigid_binding_meV_per_A2": 17.48, "rise_of_second_sheet_by_the_dipole_eV": 0.036, "before_relaxing": {"symbols": ["Te", "W", "Te", "Te", "W", "Te", "Te", "W", "Te", "Te", "W", "Te", "Te", "W", "Te", "Te", "W", "Te", "Te", "W", "Te", "S", "Mo", "Se", "S", "Mo", "Se", "S", "Mo", "Se", "S", "Mo", "Se", "S", "Mo", "Se", "S", "Mo", "Se", "S", "Mo", "Se", "S", "Mo", "Se", "S", "Mo", "Se"], "cell": [[9.546903, 0.0, 0.0], [4.773451, 8.26786, 0.0], [0.0, 0.0, 24.242832]], "positions": [[9.546902, 5.511907, 7.0], [8.183059, 7.086737, 8.799162], [9.546902, 5.511907, 10.598324], [3.409608, 4.330784, 7.0], [11.592668, 5.905614, 8.799162], [3.409608, 4.330784, 10.598324], [6.819216, 3.149662, 7.0], [5.455373, 4.724492, 8.799162], [6.819216, 3.149662, 10.598324], [10.228824, 1.968539, 7.0], [8.864981, 3.543369, 8.799162], [10.228824, 1.968539, 10.598324], [4.091529, 0.787416, 7.0], [2.727686, 2.362246, 8.799162], [4.091529, 0.787416, 10.598324], [12.274589, 7.874153, 7.0], [6.137295, 1.181123, 8.799162], [12.274589, 7.874153, 10.598324], [6.137294, 6.69303, 7.0], [0.0, 0.0, 8.799162], [6.137294, 6.69303, 10.598324], [5.083451, 4.763256, 17.242832], [3.492301, 5.681907, 15.720547], [5.083451, 4.763256, 14.027324], [8.265752, 4.763256, 17.242832], [6.674602, 5.681907, 15.720547], [8.265752, 4.763256, 14.027324], [11.448053, 4.763256, 17.242832], [9.856903, 5.681907, 15.720547], [11.448053, 4.763256, 14.027324], [3.492301, 2.007302, 17.242832], [1.90115, 2.925953, 15.720547], [3.492301, 2.007302, 14.027324], [6.674602, 2.007302, 17.242832], [5.083451, 2.925953, 15.720547], [6.674602, 2.007302, 14.027324], [9.856903, 2.007302, 17.242832], [8.265752, 2.925953, 15.720547], [9.856903, 2.007302, 14.027324], [6.674601, 7.519209, 17.242832], [0.31, 0.17, 15.720547], [6.674601, 7.519209, 14.027324], [9.856902, 7.519209, 17.242832], [3.492301, 0.17, 15.720547], [9.856902, 7.519209, 14.027324], [13.039203, 7.519209, 17.242832], [6.674602, 0.17, 15.720547], [13.039203, 7.519209, 14.027324]]}, "relaxed": {"symbols": ["Te", "W", "Te", "Te", "W", "Te", "Te", "W", "Te", "Te", "W", "Te", "Te", "W", "Te", "Te", "W", "Te", "Te", "W", "Te", "S", "Mo", "Se", "S", "Mo", "Se", "S", "Mo", "Se", "S", "Mo", "Se", "S", "Mo", "Se", "S", "Mo", "Se", "S", "Mo", "Se", "S", "Mo", "Se", "S", "Mo", "Se"], "cell": [[9.546903, 0.0, 0.0], [4.773451, 8.26786, 0.0], [0.0, 0.0, 24.548334]], "positions": [[9.546937, 5.512045, 7.000686], [8.183876, 7.085627, 8.777028], [9.549109, 5.512742, 10.555205], [3.409474, 4.330781, 7.000032], [11.591862, 5.904917, 8.776463], [3.411022, 4.330382, 10.554078], [6.819451, 3.149626, 7.0], [5.454447, 4.723242, 8.774696], [6.819105, 3.153515, 10.5522], [10.228837, 1.968571, 7.000356], [8.865221, 3.545548, 8.776126], [10.232766, 1.968658, 10.545464], [4.091577, 0.787223, 7.000288], [2.73043, 2.362431, 8.775282], [4.091549, 0.785791, 10.553737], [12.274405, 7.87421, 7.000647], [6.135902, 1.182921, 8.775829], [12.269699, 7.876709, 10.549668], [6.13746, 6.693216, 7.000602], [-0.000538, -0.000998, 8.776379], [6.13492, 6.687842, 10.550762], [5.08374, 4.761881, 17.546616], [3.493068, 5.680488, 16.00494], [5.084946, 4.764315, 14.28497], [8.265242, 4.763336, 17.547105], [6.674727, 5.682499, 16.00468], [8.264057, 4.762742, 14.287397], [11.44796, 4.76445, 17.54691], [9.85585, 5.681713, 16.004197], [11.445198, 4.764097, 14.287094], [3.492864, 2.007843, 17.546531], [1.900708, 2.927311, 16.006645], [3.489567, 2.009753, 14.287995], [6.672869, 2.00802, 17.547709], [5.08326, 2.925899, 16.003394], [6.674413, 2.001802, 14.289391], [9.857405, 2.007259, 17.548334], [8.263562, 2.925795, 16.007452], [9.853808, 2.007516, 14.299042], [6.675231, 7.519677, 17.547243], [0.311046, 0.169914, 16.009122], [6.67768, 7.523965, 14.29217], [9.857227, 7.518455, 17.546245], [3.49383, 0.171246, 16.005173], [9.858152, 7.517912, 14.285654], [13.03911, 7.518676, 17.547274], [6.674893, 0.168329, 16.005959], [13.043661, 7.516848, 14.294025]]}}, "notes_on_the_results": {"warnings": ["One barrier is too near zero for this method to settle the type of alignment."]}, "run_times": ["r²SCAN+rVV10 relaxation of a free sheet in VASP, on 9×9 k-points (3 atoms): 290 s on 16 vCPUs (Intel Xeon).", "r²SCAN and HSE06 bands of a free sheet in VASP, on 18×18 k-points, 2 runs (3 atoms): 279 to 364 s each on 16 vCPUs (AMD EPYC, Intel Xeon).", "r²SCAN bands of a free sheet with spin–orbit coupling in VASP, on 36×36 k-points, 2 runs (3 atoms): 435 to 452 s each on 16 vCPUs (AMD EPYC, Intel Xeon).", "r²SCAN+rVV10 relaxation of a free sheet in VASP, on 10×10 k-points (3 atoms): 259 s on 16 vCPUs (AMD EPYC).", "r²SCAN+rVV10 search for the stack's spacing in VASP, on 3×3 k-points (48 atoms): 3,733 s on 16 vCPUs (AMD EPYC).", "r²SCAN+rVV10 relaxation of the stack in VASP, on 3×3 k-points (48 atoms): 1,402 s on 16 vCPUs (AMD EPYC).", "r²SCAN+rVV10 energy and dipole of the stack in VASP, on 3×3 k-points (48 atoms): 1,360 s on 16 vCPUs (AMD EPYC).", "r²SCAN+rVV10 energy and dipole of the stack's lower sheet in VASP, on 3×3 k-points (21 atoms): 420 s on 16 vCPUs (AMD EPYC).", "r²SCAN+rVV10 energy and dipole of the stack's upper sheet in VASP, on 3×3 k-points (27 atoms): 718 s on 16 vCPUs (Intel Xeon)."]}